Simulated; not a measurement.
{"formula": "KNa2O(OH)", "space_group": "I4mm", "property": "relaxed structure and formation energy", "method": {"name": "r²SCAN", "program": "dft", "known_error": "On oxides and halides in our tests, it missed measured formation enthalpies by 0.07 eV per atom and volumes by 1% on average. Its competing phases and elements may have used any of our builds. Put on one zero, their energies agreed within 0.13 meV per atom in nine of ten, but about one magnetic run in fifty ended in another state."}, "notes": ["A learned potential took the relaxation's first steps, and DFT finished it. No distortion of lower symmetry was looked for, except any that an order of spins or orbitals brings, so the crystal may be unstable against one.", "The hull is built from a list of measured and predicted phases of these elements, in the same method. Most of those were relaxed by a learned potential and then loosely by DFT, which in a few left the potential's cell as it was.", "A label such as O1 counts that element's sites, in the structure's order.", "The formation energy is relative to bcc K, bcc Na, O₂ molecules and H₂ molecules.", "Our list of phases has no other structure of this formula, so none was compared.", "The gap in r²SCAN is typically 20 to 30% too narrow, by our tests."], "structure": {"cell": {"a": 3.901, "c": 10.448}, "sites": [["K", "2a", 0, 0, 0], ["Na", "4b", 0, 0.5, 0.2416], ["O", "2a", 0, 0, 0.364], ["O", "2a", 0, 0, 0.6302], ["H", "2a", 0, 0, 0.4601]], "relaxed_in": "r²SCAN", "before_relaxation": {"source": "a calculated one, made by putting other elements into a structure from the Materials Project or the Crystallography Open Database and relaxing it with the learned potential PET-OMat", "space_group": "I4mm", "cell": {"a": 3.957, "c": 10.665}, "sites": [["K", "2a", 0, 0, 0], ["Na", "4b", 0, 0.5, 0.2394], ["O", "2a", 0, 0, 0.3621], ["O", "2a", 0, 0, 0.6272], ["H", "2a", 0, 0, 0.4575]]}}, "values": {"formation_energy_eV_per_atom": -1.358, "energy_above_hull_meV_per_atom": 41, "cohesive_energy_eV_per_atom": 3.19, "band_gap_eV": 2.96, "gap_is_direct": false, "least_direct_gap_eV": 3.01, "density_g_per_cm3": 2.47, "volume_Å3_per_atom": 13.25, "magnetic_order": "none", "dimensions_of_bonding": 3, "is_polar": true, "nearest_neighbours_Å": {"O–H": 1.0, "Na–O": 2.27, "K–O": 3.08}, "neighbours": {"K": "8 O (4 at 3.08 and 4 at 3.10 Å) [distorted KO₈ cube]", "Na": "4 O (2 at 2.27 and 2 at 2.33 Å) [NaO₄ tetrahedron, angles 106 to 118°]", "O1": "1 H at 1.00 Å, 4 Na at 2.33 Å and 4 K at 3.10 Å", "O2": "1 H at 1.78 Å (bonded to another atom), 4 Na at 2.27 Å and 4 K at 3.08 Å", "H": "1 O at 1.00 Å, facing 1 O at 1.78 Å (O–H···O 180°)"}, "shortest_distances_of_other_pairs_Å": {"Na–Na": 2.76, "K–Na": 3.19, "K–K": 3.9}, "lowest_mixture_of_other_formulas": [{"formula": "Na2O", "space_group": "Fm-3m", "share_of_atoms": 0.5, "formation_energy_eV_per_atom": -1.356, "structure_is_from": "the Materials Project"}, {"formula": "KOH", "space_group": "P2_1/c", "share_of_atoms": 0.5, "formation_energy_eV_per_atom": -1.441, "structure_is_from": "the Materials Project"}], "energy_above_that_mixture_meV_per_atom": 41}, "notes_on_the_results": {"notes": ["Through its 4 O, Na shares edges with 4 Na, and corners with 4 Na (Na–O–Na 114 to 118°). That count leaves out K.", "No moments survive from a start with parallel spins.", "The band gap is indirect, from a point near k = (0.33, 0, 1) to Γ. The least direct gap lies at Γ. Here k is in the reciprocal axes of the conventional cell."]}, "run_times": {"relaxation_and_ground_state": ["The learned potential PET-MAD, first guess at the structure, which DFT may not use (6 atoms): 15 s on 4 vCPUs (Intel Xeon).", "r²SCAN single point, 2 runs (6 atoms): 3 s (512 k-points) and 8 s (147 k-points, spin-polarised) on 4 vCPUs.", "r²SCAN relaxation (6 atoms, 147 k-points, 7 steps): 9 s on 4 vCPUs (Intel Xeon).", "r²SCAN single point with band energies, 2 runs (6 atoms, 128 k-points): 8 s (bands at 17 k-points) and 13 s (bands at 88 k-points) on 4 vCPUs (Intel Xeon).", "Together these used 3.7 vCPU-minutes."]}}